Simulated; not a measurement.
{"formula": "SiOCl2", "space_group": "P-1", "property": "refractive index and optical absorption", "method": {"name": "r²SCAN+rVV10 by independent particles, moved to HSE06's gap, without excitons, local fields, phonons or spin–orbit coupling", "program": "dft", "known_error": "In our tests on three crystals of molecules or rare-gas atoms the refractive index was 6 to 9% too high, partly because their relaxed cells are denser than the measured ones."}, "notes": ["The onsets rest on HSE06's gap, which is too narrow in such crystals, and leave out excitons, which lower a real edge and so take back much of that error, or reverse it. In our two tests, that gap lay 0.3 and 0.4 eV above the measured edge of absorption.", "The remaining notes are on the crystal's structure and ground state.", "In a crystal of molecules, the gap in r²SCAN+rVV10 was typically 35 to 45% narrower than by G₀W₀ in our tests."], "structure": {"cell": {"a": 5.906, "b": 8.032, "c": 8.078, "alpha": 77.87, "beta": 81.7, "gamma": 72.67}, "sites": [["Si", "2i", 0.0241, 0.3234, 0.2529], ["Si", "2i", 0.1152, 0.6859, 0.1135], ["O", "2i", 0.043, 0.6891, 0.9289], ["O", "2i", 0.1078, 0.5007, 0.2354], ["Cl", "2i", 0.1185, 0.1132, 0.7852], ["Cl", "2i", 0.265, 0.6663, 0.578], ["Cl", "2i", 0.2921, 0.111, 0.3325], ["Cl", "2i", 0.4471, 0.7149, 0.0945]], "relaxed_in": "r²SCAN+rVV10", "starting_structure": "a measured one from the Crystallography Open Database"}, "values": {"refractive_index_at_long_wavelengths": 1.61, "electronic_permittivity": 2.6, "refractive_index_at_589_nm": 1.63, "refractive_index_at_589_nm_by_polarisation": {"at 16° from c": 1.59, "at 24° from b": 1.6, "at 35° from a": 1.69}, "birefringence_at_long_wavelengths": 0.098, "birefringence_at_589_nm": 0.104, "abbe_number": 59, "onset_of_direct_absorption_at_1_per_μm_eV": 7.6, "onset_above_band_gap_eV": 0.46, "onset_of_direct_absorption_at_10_per_μm_eV": 8.35, "direct_absorption_at_589_nm_per_μm": 0, "efficiency_of_an_ideal_solar_cell_0.5_μm_thick_by_direct_absorption_percent": 0.0}, "ground_state": {"method": "r²SCAN+rVV10", "program": "dft", "energy_above_hull_meV_per_atom": 16, "magnetic_order": "none"}, "notes_on_the_results": {"notes": ["Every transition is moved up by 0.91 eV, which makes the least direct gap 7.24 eV, as in HSE06. The band gap in HSE06 is 7.14 eV, and without phonons nothing is absorbed between the two.", "The transition across r²SCAN+rVV10's least direct gap, at Γ, is forbidden or nearly so: its Kane energy 2|p|²/m is under 0.01 eV. The first transition at that point whose mean Kane energy is 1 eV or more lies 0.41 eV higher.", "Direct absorption that is under 1 per μm, but can still matter in a thick piece, begins at the least direct gap of 7.24 eV.", "Some polarisation reaches 1 per μm at 7.40 eV, and at 7.74 eV all of them do, a spread of 0.34 eV. The first polarisation lies nearly perpendicular to the bc plane and the last at 21° from b, 90° apart.", "Up to 14 eV, the mean ε₂, smoothed by 0.1 eV, has peaks of 3.7 at 9.7 eV and 4.8 at 12.1 eV.", "The remaining notes are on the crystal's structure and ground state.", "An estimate puts this formula's other structure higher. It rests on a stored DFT result in the DFT code's r²SCAN+D4, shifted by a fit to the scale of the DFT code's r²SCAN+rVV10. Only the shift depends on a structure that a learned potential relaxed."]}, "run_times": {"this_property": ["HSE06 single point with band energies (16 atoms, 18 k-points, bands at 6 k-points): 19 s on 16 vCPUs (Intel Xeon).", "r²SCAN+rVV10 single point with independent-particle optics (16 atoms, 60 k-points, 120 bands, k·p interpolation between the k-points): 41 s on 16 vCPUs (Intel Xeon).", "r²SCAN+rVV10 single point with independent-particle optics (16 atoms, 60 k-points, 1 k-point for the optics, 43 empty bands): 18 s on 16 vCPUs (Intel Xeon).", "Together these used 21 vCPU-minutes."]}}